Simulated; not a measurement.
{"formula": "C6H14N8O4", "space_group": "P2_1/c", "property": "band gap", "method": {"name": "HSE06, without phonons or spin–orbit coupling, but for the values that name the coupling", "program": "dft", "known_error": "In our tests on crystals of molecules or rare-gas atoms, HSE06's gap was 2 to 4.6 eV narrower than our G₀W₀'s and 3.8 narrower than one measured band gap, though 0.3 above one edge of absorption."}, "notes": ["Coordinates of k are in the reciprocal axes of the conventional cell."], "caution": "The crystal's structure or ground state is in some doubt; see the notes after the results.", "values": {"band_gap_eV": 4.25, "gap_type": "indirect, but nearly direct", "valence_top_at": "zone-boundary point k = (0.5, 0, −1)", "conduction_bottom_at": "Γ", "least_direct_gap_eV": 4.27, "least_direct_gap_at": "Γ", "band_gap_with_spin_orbit_eV": 4.25}, "structure": {"cell": {"a": 3.693, "b": 11.872, "c": 12.836, "beta": 107.19}, "sites": [["C", "4e", 0.042, 0.0769, 0.4665], ["C", "4e", 0.0561, 0.5417, 0.9356], ["C", "4e", 0.2642, 0.1158, 0.1556], ["H", "4e", 0.0233, 0.2651, 0.1758], ["H", "4e", 0.1327, 0.1745, 0.2903], ["H", "4e", 0.2106, 0.2158, 0.0205], ["H", "4e", 0.3035, 0.5093, 0.7693], ["H", "4e", 0.264, 0.1031, 0.8043], ["H", "4e", 0.3779, 0.0793, 0.0144], ["H", "4e", 0.3012, 0.6287, 0.6202], ["O", "4e", 0.0944, 0.1694, 0.4265], ["O", "4e", 0.1271, 0.9077, 0.358], ["N", "4e", 0.1427, 0.1921, 0.2129], ["N", "4e", 0.2694, 0.1372, 0.0547], ["N", "4e", 0.3839, 0.4838, 0.7026], ["N", "4e", 0.5034, 0.5675, 0.6427]], "relaxed_in": "r²SCAN+rVV10", "starting_structure": "a measured one from the Crystallography Open Database"}, "ground_state": {"method": "r²SCAN+rVV10", "program": "dft", "energy_above_hull_meV_per_atom": 181, "band_gap_eV": 3.08, "magnetic_order": "none"}, "notes_on_the_results": {"notes": ["Spin–orbit coupling doesn't change the gap in r²SCAN on this structure, and so is taken not to change HSE06's.", "The remaining notes are on the crystal's structure and ground state.", "Its volume ends 7% smaller and its cell's a ends 10% shorter than in the measured structure from which it began. The calculation leaves out thermal and zero-point expansion."]}, "run_times": {"this_property": ["HSE06 single point with band energies (64 atoms, 12 k-points, bands at 9 k-points): 50 s on 16 vCPUs (Intel Xeon).", "r²SCAN single point, 2 runs (64 atoms): 7 s (20 k-points) and 16 s (90 k-points) on 16 vCPUs (AMD EPYC).", "r²SCAN single point with band energies, 3 runs (64 atoms, 20 k-points): from 11 s (bands at 40 k-points) to 22 s (bands at 75 k-points) on 16 vCPUs (AMD EPYC), summing to 45 s.", "r²SCAN+SOC single point with band energies (64 atoms, 20 k-points, with a search for the band edges over many further k-points): 26 s on 16 vCPUs (AMD EPYC).", "Together these used 38 vCPU-minutes.", "Of these, the runs added for a study of the band edges with spin–orbit coupling (methods run: r²SCAN, r²SCAN+SOC) used 25 vCPU-minutes.", "A calculation may also rest on runs that weren't added for it."]}}